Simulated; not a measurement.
{"formula": "Li3CrCl6", "space_group": "R-3", "property": "electric field gradients and quadrupole couplings", "method": {"name": "r²SCAN+U (U = 1 eV on Cr)", "program": "dft", "known_error": "In our tests on 74 crystals, none a known magnet or with a U, 83 quadrupole couplings lay typically 10% from the measured ones, but small ones can be far off, and in four salts with nearly degenerate d orbitals Fe's Mössbauer splittings were mostly 1.6 to 3 times too large."}, "notes": ["The gradients are for atoms at rest. Vzz is the tensor's principal value of largest size. A coupling is the size of eQVzz/h, for the isotope's tabulated quadrupole moment Q (Stone, IAEA, INDC(NDS)-0833, 2021). A site's number counts its element's sites in the structure's order.", "The gradients are those of the magnetic state, whose order, uneven filling of the orbitals or slight distortion can give a site a gradient or an asymmetry that the structure's symmetry forbids. Where it makes a site's atoms differ, the largest is given. An NQR line leaves out the hyperfine field of that order, which would split it.", "The remaining notes are on the crystal's structure and ground state.", "In our tests on five chlorides and bromides, the gap in r²SCAN with a U was up to 1.5 eV too narrow.", "r²SCAN+U can choose the wrong magnetic order, or give one to a crystal that really has none."], "caution": "The crystal's structure or ground state is in some doubt; see the notes after the results.", "structure": {"cell": {"a": 10.581, "c": 12.551}, "sites": [["Li", "18f", 0.0565, 0.2703, 0.2014], ["Cr", "3a", 0, 0, 0], ["Cr", "3b", 0, 0, 0.5], ["Cl", "18f", 0.0177, 0.1939, 0.3955], ["Cl", "18f", 0.0239, 0.1884, 0.887]], "relaxed_in": "r²SCAN+U (U = 1 eV on Cr)", "starting_structure": "a calculated one from the Alexandria database"}, "values": {"sites": {"Li": {"Vzz_1e21_V_per_m2": -0.035, "asymmetry": 0.64, "isotope": "7Li", "quadrupole_coupling_size_MHz": 0.034, "highest_NQR_line_MHz": 0.018}, "Cr1": {"Vzz_1e21_V_per_m2": -0.28, "asymmetry": 0.0, "isotope": "53Cr", "quadrupole_coupling_size_MHz": 1.0, "highest_NQR_line_MHz": 0.502}, "Cr2": {"Vzz_1e21_V_per_m2": 0.29, "asymmetry": 0.0, "isotope": "53Cr", "quadrupole_coupling_size_MHz": 1.03, "highest_NQR_line_MHz": 0.517}, "Cl1": {"Vzz_1e21_V_per_m2": 10.9, "asymmetry": 0.19, "Vzz_axis": "towards a neighbouring Cr", "isotope": "35Cl", "quadrupole_coupling_size_MHz": 21.5, "highest_NQR_line_MHz": 10.8}, "Cl2": {"Vzz_1e21_V_per_m2": 11.1, "asymmetry": 0.23, "Vzz_axis": "towards a neighbouring Cr", "isotope": "35Cl", "quadrupole_coupling_size_MHz": 21.9, "highest_NQR_line_MHz": 11.0}}}, "ground_state": {"method": "r²SCAN+U", "program": "dft", "energy_above_hull_meV_per_atom": 43, "magnetic_order": "ferromagnetic", "kind_of_order_is_decided_in_this_method": false}, "notes_on_the_results": {"notes": ["By Löwdin's projections, Cl1's p orbital along the axis of Vzz holds 1.74 electrons, and the two across it 1.93 each on average; Cl2's p orbital along the axis of Vzz holds 1.74 electrons, and the two across it 1.93 each on average. These counts move charge from anions to cations, so they compare only between sites with like neighbours, and to about 0.03 electron. In our tests an imbalance of under 0.2 electron followed the gradient poorly.", "The remaining notes are on the crystal's structure and ground state.", "Another structure of this formula, one built by analogy in space group P-31c, lies 31 meV per atom below the crystal.", "The magnetic order is undecided, since the lowest states are too close to rank with confidence.", "The gap depends on the order: in r²SCAN+U and on the same k-points, another state, with opposed spins and no net moment, has a gap that is 0.13 eV wider."]}, "run_times": {"this_property": ["r²SCAN+U single point with electric field gradients (20 atoms, 128 k-points, spin-polarised): 24 s on 16 vCPUs (Intel Xeon).", "r²SCAN+U single point (20 atoms, 128 k-points, spin-polarised): 16 s on 16 vCPUs (AMD EPYC).", "Together these used 11 vCPU-minutes."]}}